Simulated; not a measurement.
{"formula": "CaFeO3", "space_group": "R-3c", "property": "relaxed structure and formation energy", "method": {"name": "r²SCAN+U (U = 2.5 eV on Fe)", "program": "dft", "known_error": "On oxides and halides with a U in our tests, it missed measured formation enthalpies by 0.03 eV per atom and volumes by 1% on average. Its competing phases and elements may have used any of our builds. Put on one zero, their energies agreed within 0.13 meV per atom in nine of ten, but about one magnetic run in fifty ended in another state."}, "notes": ["A learned potential took the relaxation's first steps, and DFT finished it. No distortion of lower symmetry was looked for, except any that an order of spins or orbitals brings, so the crystal may be unstable against one.", "The hull is built from a list of measured and predicted phases of these elements, in the same method. Most of those were relaxed by a learned potential and then loosely by DFT, which in a few left the potential's cell as it was.", "The energies of the metals with a U, and of O₂, F₂ and Cl₂, each have a shift that is fitted to measured formation enthalpies.", "The states at the Fermi level are averaged over about 0.1 eV.", "The formation energy is relative to fcc Ca, Fe's fitted energy and O₂'s fitted energy.", "r²SCAN+U can choose the wrong magnetic order, or give one to a crystal that really has none."], "caution": "Some of these results are doubtful; see the notes after them.", "structure": {"cell": {"a": 5.367, "c": 12.894}, "sites": [["Ca", "6a", 0, 0, 0.25], ["Fe", "6b", 0, 0, 0], ["O", "18e", 0.437, 0, 0.25]], "relaxed_in": "r²SCAN+U (U = 2.5 eV on Fe)", "before_relaxation": {"source": "a calculated one from the Open Quantum Materials Database", "space_group": "R-3c", "cell": {"a": 5.36, "c": 12.858}, "sites": [["Ca", "6a", 0, 0, 0.25], ["Fe", "6b", 0, 0, 0], ["O", "18e", 0.4343, 0, 0.25]]}}, "values": {"formation_energy_eV_per_atom": -2.222, "energy_above_hull_meV_per_atom": 9, "band_gap_eV": 0.0, "states_at_fermi_level_per_eV_per_atom": 0.11, "unenhanced_sommerfeld_coefficient_mJ_per_K2_per_mol_of_atoms": 0.27, "density_g_per_cm3": 4.46, "volume_Å3_per_atom": 10.72, "magnetic_order": "ferromagnetic", "kind_of_order_is_decided_in_this_method": true, "net_moment_μB_per_formula_unit": 4.0, "dimensions_of_bonding": 3, "is_polar": false, "nearest_neighbours_Å": {"Fe–O": 1.92, "Ca–O": 2.35}, "neighbours": {"Ca": "9 O (3 at 2.35 and 6 at 2.67 Å) [3 more O at 3.02 Å]", "Fe": "6 O at 1.92 Å [FeO₆ octahedron]", "O": "2 Fe at 1.92 Å (160° apart) and 3 Ca (1 at 2.35 and 2 at 2.67 Å)"}, "shortest_distances_of_other_pairs_Å": {"Ca–Fe": 3.22, "Ca–Ca": 3.77, "Fe–Fe": 3.77}, "lowest_mixture_of_other_formulas": [{"formula": "CaFe2O4", "space_group": "Pnma", "share_of_atoms": 0.7, "formation_energy_eV_per_atom": -2.192, "structure_is_from": "the Materials Project"}, {"formula": "CaO2", "space_group": "C2/c", "share_of_atoms": 0.3, "formation_energy_eV_per_atom": -2.259, "structure_is_from": "OQMD"}], "energy_above_that_mixture_meV_per_atom": -9}, "notes_on_the_results": {"notes": ["Through its 9 O, Ca shares faces with 2 Fe, edges with 6 Ca and 6 Fe, and corners with 6 Ca. Through its 6 O, Fe shares faces with 2 Ca, edges with 6 Ca, and corners with 6 Fe (Fe–O–Fe 160°).", "The crystal lies 9 meV per atom above another structure of this formula, one from the Materials Project in space group Pnma. That structure has a formation energy of −2.231 eV per atom and 10.7 Å³ per atom, and is listed with 20 atoms in its primitive cell. On its own mesh of k-points, that structure's gap is zero in r²SCAN+U (a full calculation may find another magnetic order, and a gap that differs by about 1 eV).", "The Fe ions lie on a symmetry axis and, by a rough count from the net moment, may have their d level partly filled, and no run started from a Jahn–Teller distortion that alternates from ion to ion. So r²SCAN+U could have missed a gap that needs such a distortion, or an order of the orbitals or charges.", "Occupations of the d shells' natural orbitals, out of 1 for each spin, with U = 2.5 eV on Fe: Fe, majority 1.00 × 3, 0.87 × 2 and minority 0.30 × 2, 0.17, 0.15 × 2.", "The electrons with a U may settle in several states, and this is the lowest that a search found in this cell.", "It has no gap, as the valence and conduction bands overlap, by at least 0.52 eV.", "The crystal comes out as a metal with its U, which suits insulators: a U favours moments, and an order of charges or orbitals that would open a gap can be missed."]}, "run_times": {"relaxation_and_ground_state": ["The learned potential PET-OMat, first guess at the structure, which DFT may not use (10 atoms): 10 s on 4 vCPUs (AMD EPYC).", "r²SCAN+U single point, 19 runs (10 atoms): from 4 s (4×4×4 k-mesh, spin-polarised, light settings) to 14 s (7×7×7 k-mesh, spin-polarised, light settings) on 4 vCPUs (Intel Xeon), summing to 3.2 min.", "r²SCAN+U single point, 12 runs (spin-polarised): from 7 s (20 atoms, 200 k-points, light settings) to 68 s (40 atoms, 128 k-points, light settings) on 16 vCPUs, summing to 4.4 min.", "r²SCAN+U search for the lowest filling of the orbitals, 3 runs (spin-polarised, light settings): from 4 s (10 atoms, 3×3×3 k-mesh) to 5.1 min (40 atoms, 9 k-points) on 4 vCPUs (Intel Xeon), summing to 5.3 min.", "r²SCAN+U relaxation, 9 runs (spin-polarised): from 8 s (10 atoms, 7×7×7 k-mesh, 5 steps) to 4.1 min (40 atoms, 100 k-points, 8 steps) on 16 vCPUs, summing to 12 min.", "r²SCAN+U single point with band energies, 5 runs (10 atoms, 1,024 k-points, spin-polarised): from 10 s (bands at 22 k-points) to 93 s (bands at 688 k-points) on 16 vCPUs, summing to 2.3 min.", "Together these used 5.5 vCPU-hours."]}}